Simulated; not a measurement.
{"material": "amorphous Al₂Sn₂O₇ on monolayer WSe₂", "family": "amorphous insulators on monolayer channels", "design": {"channel": "WSe2", "host": "Sn", "guest": "Al", "share": 0.5, "nitrogen": 0}, "what": "one periodic stack of amorphous Al₂Sn₂O₇ and monolayer WSe₂, with two interfaces", "formula": "Al24Sn24W12H8O88Se24", "method": "A stack is periodic, with one perfect trigonal prismatic sheet of 12 formula units between the two faces of a film of the insulator. The film was melted and quenched alone by the learned potential PET-MAD, with every mass set to 25 u, and four hydrogens on each face, which extra anions balance (two H₂O in an oxide). Restraints kept it within 21 Å, the anions apart, and each hydrogen on an anion near its face. That potential, with D3's dispersion, laid the sheet on the film and set the stack's height. Then r²SCAN+rVV10 relaxed its atoms for up to about eight steps at Γ, and r²SCAN at one other k-point lined up the sheet and the film's middle by the potentials at their atoms. The insulator's edges are medians over 6 cells of the glass alone, which PET-MAD quenched and r²SCAN relaxed. They are from PBE0 with 1/ε∞ of exact exchange, in one snapshot of PET-MAD's zero-point and 300 K vibrations. The sheet is cut from the 2H crystal, as r²SCAN+rVV10 relaxes that. Its edges are the free sheet's in HSE06, each moved as spin–orbit coupling moves r²SCAN's. The code is our DFT code, but for the crystal, the spin–orbit shifts and the glass's ε∞, which are VASP's.", "check_against_measurements": {"summary": "This method failed its check, against 20 barriers for holes by photoemission on MoS₂ and WS₂ of one or more layers. A change of insulator was 1.31 eV off (root mean square), where 0.5 was allowed and predicting no change gives 1.28. The values were 1.0 eV off, and the worst, one each of TiO₂ and ZnO, 2.5 eV. Three changes of channel on silica were 0.95 eV off, against 0.57. Six conduction edges by internal photoemission were from 0.4 eV too low to 1.4 eV too high. These figures are from before hydrogen was tethered to the anions in the melt. The channel's gap, which the barrier for electrons subtracts, is unchecked, as are the density, the permittivity and the bonds.", "properties": {}}, "caveats": ["The barriers rest on the dipoles of the film's faces, which the potential and the assumed amount of hydrogen set, and the standard errors leave that out. The potential feels no long-range field, and nothing keeps a film unpolarised. So a stack's barriers are for the film's middle, between faces whose own can differ by 2 eV. An insulator that is grown on a sheet may meet it quite differently, and its screening of the sheet's gap isn't included.", "A stack has a gap if r²SCAN gives it over 0.3 eV at its one k-point. The others are averaged in, and the mean is unsound if they are the majority.", "By our own rule, a cell is partly crystallised if its cations' strongest Bragg peak is over half a perfect crystal's. Glassy ones have 0.15 to 0.4 of it, and some lie between.", "The hybrid's gaps of these glasses can miss those of real films by about 2 eV either way. Silica's is 9.9 eV against a measured 8.9 (Afanas'ev and Stesmans, 2000).", "The quick quench leaves defects in some films, such as molecules of water, or silicon with under four anions."], "this_stack": {"electron_barrier_ev": -1.593, "hole_barrier_ev": 4.168, "r2scan_gap_at_one_k_point_ev": 0.351}, "mean_of_all_stacks": {"electron_barrier_ev": -1.092, "hole_barrier_ev": 3.667, "percent_with_a_gap": 81.25}, "partly_crystallised": false, "strongest_bragg_peak_of_the_cations": 0.157, "closest_pair_across_without_hydrogen": {"atoms": "Se–O", "angstrom": 2.81}, "hydrogens_on_no_anion": 0, "quench_ps": 15.6, "structure_from_learned_potential": {"lattice_angstrom": [[11.424, 0.0, 0.0], [-5.712, 9.894, 0.0], [0.0, 0.0, 25.874]], "sites_fractional": [["W", 0.161, 0.6704, 0.0634], ["Se", 0.8277, 0.3359, 0.0004], ["Se", 0.8281, 0.3365, 0.1293], ["W", 0.3277, 0.0034, 0.0642], ["Se", 0.9931, 0.6697, 0.0002], ["Se", 0.9943, 0.6696, 0.1279], ["W", 0.1613, 0.1694, 0.0645], ["Se", 0.8272, 0.838, 0.0011], ["Se", 0.8277, 0.8369, 0.1289], ["W", 0.3289, 0.5037, 0.0637], ["Se", 0.9948, 0.1701, 0.0006], ["Se", 0.996, 0.1712, 0.1293], ["W", 0.4947, 0.8376, 0.0637], ["Se", 0.161, 0.5026, 0.9996], ["Se", 0.1632, 0.5052, 0.1276], ["W", 0.4947, 0.3355, 0.0644], ["Se", 0.1607, 0.003, 0.0001], ["Se", 0.1614, 0.0028, 0.129], ["W", 0.6604, 0.6702, 0.0645], ["Se", 0.3283, 0.3356, 0.9999], ["Se", 0.3284, 0.337, 0.1277], ["W", 0.8281, 0.0048, 0.065], ["Se", 0.4955, 0.6706, 0.9995], ["Se", 0.4935, 0.6712, 0.128], ["W", 0.6611, 0.1699, 0.0648], ["Se", 0.3278, 0.8373, 0.9992], ["Se", 0.3276, 0.8361, 0.1272], ["W", 0.827, 0.5021, 0.0646], ["Se", 0.4953, 0.1697, 0.0001], ["Se", 0.4936, 0.1686, 0.1292], ["W", 0.9946, 0.8373, 0.0644], ["Se", 0.6613, 0.5034, 0.0004], ["Se", 0.6602, 0.503, 0.1287], ["W", 0.9945, 0.3364, 0.0646], ["Se", 0.6628, 0.0047, 0.0001], ["Se", 0.6596, 0.0025, 0.129], ["O", 0.1486, 0.6162, 0.485], ["Al", 0.6436, 0.499, 0.5026], ["O", 0.2315, 0.4272, 0.6288], ["O", 0.4305, 0.1528, 0.7242], ["O", 0.3264, 0.426, 0.7409], ["O", 0.4522, 0.6533, 0.6163], ["O", 0.2893, 0.0779, 0.4312], ["O", 0.8488, 0.951, 0.746], ["Sn", 0.3949, 0.5369, 0.6806], ["O", 0.8279, 0.7009, 0.7458], ["Sn", 0.9084, 0.9096, 0.8577], ["O", 0.2527, 0.6961, 0.3084], ["O", 0.4534, 0.7497, 0.7839], ["O", 0.484, 0.9354, 0.6569], ["O", 0.5464, 0.2148, 0.3875], ["Al", 0.4443, 0.8485, 0.723], ["Sn", 0.8781, 0.835, 0.3444], ["Sn", 0.4445, 0.8188, 0.5908], ["O", 0.8322, 0.1135, 0.6516], ["O", 0.0095, 0.1761, 0.5688], ["O", 0.2795, 0.4528, 0.3252], ["O", 0.3626, 0.1664, 0.5244], ["O", 0.9765, 0.1289, 0.3818], ["O", 0.1161, 0.4546, 0.2488], ["Sn", 0.6562, 0.7988, 0.7702], ["O", 0.3501, 0.8688, 0.4169], ["O", 0.0387, 0.2336, 0.7088], ["O", 0.8774, 0.2277, 0.7957], ["O", 0.7403, 0.2373, 0.5683], ["O", 0.5862, 0.661, 0.714], ["Sn", 0.0954, 0.5319, 0.4123], ["Sn", 0.6625, 0.1165, 0.6322], ["Al", 0.6775, 0.1076, 0.5191], ["O", 0.5386, 0.3542, 0.4625], ["O", 0.4003, 0.4035, 0.5587], ["Al", 0.8612, 0.5653, 0.7492], ["O", 0.7426, 0.8083, 0.3995], ["O", 0.5295, 0.9967, 0.3264], ["Sn", 0.1835, 0.8761, 0.4093], ["O", 0.8907, 0.4395, 0.5032], ["Al", 0.16, 0.3395, 0.7578], ["O", 0.0735, 0.915, 0.6941], ["O", 0.56, 0.5918, 0.4959], ["Al", 0.935, 0.0878, 0.3121], ["O", 0.0337, 0.672, 0.4103], ["O", 0.6641, 0.4271, 0.5607], ["O", 0.6245, 0.9477, 0.7404], ["Sn", 0.1523, 0.6534, 0.7309], ["Al", 0.9562, 0.8761, 0.7449], ["Al", 0.8269, 0.4253, 0.5682], ["Sn", 0.6227, 0.8963, 0.3689], ["O", 0.3871, 0.6749, 0.5332], ["O", 0.9426, 0.5169, 0.2607], ["Al", 0.4646, 0.1661, 0.4535], ["Al", 0.5932, 0.3868, 0.396], ["O", 0.8641, 0.6856, 0.3056], ["Sn", 0.9854, 0.6538, 0.4956], ["O", 0.9475, 0.6167, 0.5743], ["O", 0.2134, 0.2349, 0.2488], ["O", 0.2004, 0.408, 0.5224], ["O", 0.8231, 0.9136, 0.5169], ["O", 0.3793, 0.5128, 0.2238], ["Sn", 0.2391, 0.9698, 0.5567], ["O", 0.0158, 0.6095, 0.7891], ["Al", 0.6812, 0.5879, 0.6855], ["Al", 0.3425, 0.6283, 0.3407], ["O", 0.7336, 0.1072, 0.3858], ["O", 0.4472, 0.8744, 0.2284], ["Sn", 0.8222, 0.1146, 0.7308], ["Al", 0.9417, 0.3604, 0.2834], ["Al", 0.206, 0.073, 0.2937], ["O", 0.1275, 0.854, 0.4915], ["O", 0.5647, 0.8374, 0.4484], ["O", 0.5868, 0.2455, 0.6383], ["Sn", 0.8501, 0.5138, 0.3286], ["Sn", 0.9965, 0.335, 0.5191], ["O", 0.8348, 0.1559, 0.4877], ["O", 0.0477, 0.9335, 0.5774], ["O", 0.9966, 0.3785, 0.8675], ["Sn", 0.3602, 0.7538, 0.4696], ["O", 0.2442, 0.1924, 0.3443], ["O", 0.2924, 0.8615, 0.7352], ["Sn", 0.2809, 0.288, 0.5018], ["O", 0.708, 0.2034, 0.7084], ["O", 0.5537, 0.1023, 0.4827], ["Al", 0.1252, 0.6119, 0.2611], ["Sn", 0.2803, 0.0017, 0.686], ["O", 0.3238, 0.6752, 0.6972], ["O", 0.5103, 0.4431, 0.3583], ["Al", 0.9806, 0.0192, 0.5405], ["Al", 0.5961, 0.2726, 0.7061], ["O", 0.0007, 0.4591, 0.3458], ["O", 0.9404, 0.2122, 0.277], ["Al", 0.6389, 0.1657, 0.3481], ["O", 0.8044, 0.6425, 0.485], ["O", 0.5163, 0.4564, 0.6539], ["Al", 0.9819, 0.2149, 0.8454], ["O", 0.7, 0.4526, 0.7151], ["O", 0.6226, 0.9817, 0.5704], ["Sn", 0.9906, 0.7591, 0.6318], ["O", 0.988, 0.6204, 0.6905], ["O", 0.1286, 0.256, 0.8152], ["O", 0.27, 0.3188, 0.4271], ["Al", 0.341, 0.3653, 0.3628], ["O", 0.1689, 0.7678, 0.2307], ["O", 0.351, 0.8791, 0.5401], ["Sn", 0.0318, 0.2768, 0.6343], ["O", 0.0228, 0.9979, 0.2986], ["Al", 0.8833, 0.1814, 0.4214], ["O", 0.0977, 0.1171, 0.4883], ["O", 0.0329, 0.9209, 0.8045], ["O", 0.3163, 0.1183, 0.6198], ["Al", 0.3325, 0.5182, 0.5693], ["O", 0.2128, 0.9263, 0.3329], ["O", 0.9809, 0.3967, 0.593], ["O", 0.7796, 0.9353, 0.3171], ["O", 0.5099, 0.7316, 0.3315], ["O", 0.1046, 0.4638, 0.7601], ["O", 0.9668, 0.82, 0.9086], ["O", 0.7141, 0.7903, 0.8403], ["O", 0.0224, 0.9114, 0.4016], ["O", 0.7657, 0.4845, 0.3949], ["O", 0.0177, 0.3445, 0.439], ["O", 0.7598, 0.304, 0.3089], ["O", 0.9109, 0.0718, 0.8828], ["O", 0.7998, 0.6962, 0.6409], ["Sn", 0.1354, 0.1146, 0.4101], ["Al", 0.9651, 0.4265, 0.8032], ["O", 0.2008, 0.8506, 0.6259], ["O", 0.2942, 0.6052, 0.4073], ["Sn", 0.7015, 0.7675, 0.4737], ["O", 0.8047, 0.4187, 0.7973], ["O", 0.3194, 0.0591, 0.252], ["Sn", 0.3473, 0.913, 0.2828], ["Al", 0.2361, 0.4023, 0.2591], ["Sn", 0.4801, 0.3093, 0.5993], ["H", 0.4637, 0.5571, 0.242], ["H", 0.5172, 0.8657, 0.2458], ["H", 0.2706, 0.2407, 0.2203], ["H", 0.0974, 0.7884, 0.2276], ["H", 0.0687, 0.4392, 0.89], ["H", 0.3927, 0.6531, 0.7851], ["H", 0.7241, 0.3319, 0.796], ["H", 0.0266, 0.802, 0.8879]]}, "structure_after_r2scan": {"lattice_angstrom": [[11.424, 0.0, 0.0], [-5.712, 9.894, 0.0], [0.0, 0.0, 25.874]], "sites_fractional": [["W", 0.1799, 0.7211, 0.0631], ["Se", 0.845, 0.3871, 0.9984], ["Se", 0.8446, 0.3862, 0.1276], ["W", 0.3447, 0.0539, 0.0618], ["Se", 0.013, 0.7191, 0.9994], ["Se", 0.0109, 0.7208, 0.1266], ["W", 0.1775, 0.2195, 0.0616], ["Se", 0.844, 0.8881, 0.9986], ["Se", 0.8446, 0.8873, 0.127], ["W", 0.3457, 0.554, 0.0625], ["Se", 0.0109, 0.2213, 0.9979], ["Se", 0.0125, 0.2207, 0.1273], ["W", 0.512, 0.8874, 0.0625], ["Se", 0.1784, 0.5539, 0.9983], ["Se", 0.18, 0.5547, 0.1273], ["W", 0.5122, 0.3868, 0.062], ["Se", 0.177, 0.0527, 0.997], ["Se", 0.1784, 0.0537, 0.1266], ["W", 0.6776, 0.72, 0.0625], ["Se", 0.3452, 0.3872, 0.9975], ["Se", 0.3445, 0.3852, 0.1258], ["W", 0.8446, 0.0548, 0.0627], ["Se", 0.5118, 0.7206, 0.9978], ["Se", 0.5114, 0.7207, 0.1273], ["W", 0.6781, 0.2196, 0.0627], ["Se", 0.3451, 0.8867, 0.9977], ["Se", 0.3463, 0.8894, 0.1268], ["W", 0.8439, 0.5528, 0.063], ["Se", 0.5124, 0.2203, 0.9976], ["Se", 0.5107, 0.2196, 0.1269], ["W", 0.0113, 0.8874, 0.0621], ["Se", 0.6792, 0.5542, 0.9978], ["Se", 0.677, 0.5531, 0.1273], ["W", 0.012, 0.3874, 0.063], ["Se", 0.6784, 0.0539, 0.9978], ["Se", 0.6777, 0.0533, 0.1277], ["O", 0.1459, 0.6027, 0.4848], ["Al", 0.64, 0.4865, 0.503], ["O", 0.2303, 0.4142, 0.6281], ["O", 0.4266, 0.1399, 0.7243], ["O", 0.3227, 0.4161, 0.7409], ["O", 0.4513, 0.6412, 0.6158], ["O", 0.2853, 0.0648, 0.4326], ["O", 0.8434, 0.9387, 0.7439], ["Sn", 0.3913, 0.5246, 0.6801], ["O", 0.823, 0.6887, 0.7454], ["Sn", 0.893, 0.8922, 0.8616], ["O", 0.2454, 0.6793, 0.3104], ["O", 0.4479, 0.7368, 0.7818], ["O", 0.4801, 0.9227, 0.6561], ["O", 0.5417, 0.201, 0.3889], ["Al", 0.4393, 0.836, 0.722], ["Sn", 0.8755, 0.8256, 0.3451], ["Sn", 0.4435, 0.8066, 0.5903], ["O", 0.83, 0.1023, 0.6518], ["O", 0.0085, 0.1646, 0.5694], ["O", 0.2738, 0.4381, 0.3267], ["O", 0.3585, 0.153, 0.526], ["O", 0.9741, 0.1173, 0.3816], ["O", 0.1081, 0.4384, 0.2502], ["Sn", 0.6509, 0.7879, 0.7685], ["O", 0.3479, 0.8588, 0.4182], ["O", 0.0364, 0.2243, 0.7088], ["O", 0.8755, 0.2172, 0.7954], ["O", 0.7397, 0.2249, 0.5689], ["O", 0.5825, 0.6486, 0.7131], ["Sn", 0.0967, 0.5186, 0.4119], ["Sn", 0.6599, 0.1036, 0.6322], ["Al", 0.6773, 0.0957, 0.5191], ["O", 0.5317, 0.3404, 0.4635], ["O", 0.3998, 0.3916, 0.5585], ["Al", 0.8569, 0.5537, 0.7497], ["O", 0.7445, 0.8037, 0.4015], ["O", 0.5257, 0.9846, 0.3281], ["Sn", 0.1807, 0.8636, 0.409], ["O", 0.8889, 0.4257, 0.5034], ["Al", 0.1565, 0.3296, 0.7584], ["O", 0.0697, 0.9031, 0.6965], ["O", 0.5571, 0.5802, 0.4962], ["Al", 0.9306, 0.0759, 0.3114], ["O", 0.0317, 0.6575, 0.4093], ["O", 0.6609, 0.4128, 0.5606], ["O", 0.6195, 0.9365, 0.739], ["Sn", 0.1482, 0.6412, 0.7305], ["Al", 0.9514, 0.8648, 0.7473], ["Al", 0.8241, 0.4126, 0.568], ["Sn", 0.6205, 0.8873, 0.3695], ["O", 0.3832, 0.662, 0.5331], ["O", 0.9433, 0.5104, 0.2654], ["Al", 0.4613, 0.1516, 0.4539], ["Al", 0.5897, 0.3732, 0.397], ["O", 0.8514, 0.6685, 0.31], ["Sn", 0.9818, 0.6393, 0.4948], ["O", 0.9448, 0.6034, 0.5743], ["O", 0.2142, 0.2285, 0.25], ["O", 0.2001, 0.3952, 0.5223], ["O", 0.8187, 0.901, 0.5187], ["O", 0.3733, 0.5249, 0.2287], ["Sn", 0.2341, 0.9559, 0.5569], ["O", 0.0124, 0.599, 0.7884], ["Al", 0.6782, 0.5757, 0.6856], ["Al", 0.3413, 0.6155, 0.3399], ["O", 0.7316, 0.0978, 0.3865], ["O", 0.4472, 0.8595, 0.231], ["Sn", 0.8195, 0.1037, 0.731], ["Al", 0.9355, 0.3481, 0.2842], ["Al", 0.204, 0.0635, 0.293], ["O", 0.1239, 0.8389, 0.4919], ["O", 0.5622, 0.827, 0.4497], ["O", 0.5815, 0.2301, 0.6384], ["Sn", 0.85, 0.5028, 0.3327], ["Sn", 0.9966, 0.3237, 0.5193], ["O", 0.8344, 0.1457, 0.4876], ["O", 0.0441, 0.9211, 0.5776], ["O", 0.9928, 0.3678, 0.8672], ["Sn", 0.3576, 0.7408, 0.4693], ["O", 0.2423, 0.1792, 0.3449], ["O", 0.2879, 0.8485, 0.7347], ["Sn", 0.2816, 0.2761, 0.5011], ["O", 0.7067, 0.1928, 0.7078], ["O", 0.5511, 0.0906, 0.4843], ["Al", 0.124, 0.5994, 0.2603], ["Sn", 0.2748, 0.9893, 0.6865], ["O", 0.3179, 0.6626, 0.6952], ["O", 0.508, 0.4297, 0.3591], ["Al", 0.9779, 0.0078, 0.5406], ["Al", 0.5932, 0.2598, 0.7063], ["O", 0.9878, 0.4325, 0.35], ["O", 0.9243, 0.1956, 0.2777], ["Al", 0.6352, 0.1545, 0.3484], ["O", 0.8014, 0.6296, 0.4859], ["O", 0.5126, 0.4424, 0.6543], ["Al", 0.9794, 0.2043, 0.8467], ["O", 0.6974, 0.4402, 0.7149], ["O", 0.6212, 0.969, 0.5704], ["Sn", 0.9859, 0.7455, 0.6317], ["O", 0.9841, 0.6078, 0.6902], ["O", 0.1248, 0.2456, 0.8153], ["O", 0.2678, 0.3066, 0.4271], ["Al", 0.3387, 0.3524, 0.3626], ["O", 0.1731, 0.7565, 0.2316], ["O", 0.3477, 0.8674, 0.5418], ["Sn", 0.0301, 0.2652, 0.6344], ["O", 0.0204, 0.987, 0.2991], ["Al", 0.8831, 0.1728, 0.4209], ["O", 0.0962, 0.1057, 0.4888], ["O", 0.0196, 0.908, 0.8081], ["O", 0.3109, 0.106, 0.6209], ["Al", 0.3317, 0.5059, 0.5687], ["O", 0.2106, 0.9139, 0.3333], ["O", 0.981, 0.3858, 0.5935], ["O", 0.7759, 0.9228, 0.3178], ["O", 0.5093, 0.7197, 0.334], ["O", 0.1, 0.4529, 0.7599], ["O", 0.9102, 0.7675, 0.9083], ["O", 0.7015, 0.7824, 0.8388], ["O", 0.0202, 0.8994, 0.4021], ["O", 0.7624, 0.4684, 0.3987], ["O", 0.0209, 0.3325, 0.4403], ["O", 0.7522, 0.2955, 0.3102], ["O", 0.9065, 0.0606, 0.8837], ["O", 0.7953, 0.6825, 0.6402], ["Sn", 0.1322, 0.1022, 0.4102], ["Al", 0.9608, 0.4153, 0.8039], ["O", 0.195, 0.838, 0.6266], ["O", 0.2952, 0.5949, 0.4075], ["Sn", 0.6979, 0.7567, 0.4746], ["O", 0.8013, 0.4108, 0.7989], ["O", 0.318, 0.0481, 0.2527], ["Sn", 0.3435, 0.8999, 0.2821], ["Al", 0.2348, 0.3952, 0.2592], ["Sn", 0.4762, 0.2956, 0.5995], ["H", 0.4642, 0.5508, 0.2386], ["H", 0.5159, 0.8498, 0.249], ["H", 0.2469, 0.221, 0.2163], ["H", 0.1109, 0.78, 0.2163], ["H", 0.0456, 0.425, 0.8953], ["H", 0.3873, 0.6406, 0.7854], ["H", 0.7163, 0.3289, 0.8029], ["H", 0.9683, 0.7414, 0.8906]]}, "definitions": "The barrier for holes is the channel's valence edge less the insulator's, and that for electrons is the insulator's conduction edge less the channel's. By our own rule, the glass's valence edge passes over one filled level for every 20 anions, which in oxides usually puts it 0.2 to 0.7 eV under the highest, and with nitrogen can put it further. Its conduction edge passes over up to as many empty levels that are spread over fewer than ten atoms.", "run_times": ["r²SCAN and HSE06 on the channel in our DFT code, 2 runs (3 to 12 atoms): 24 to 45 s each on 16 vCPUs (AMD EPYC, Intel Xeon).", "melt, quench and vibrations of the glass with PET-MAD, 6 runs (121 atoms): 2,527 to 3,013 s each on 4 vCPUs (AMD EPYC).", "r²SCAN relaxation of the glass in our DFT code, 6 runs (121 atoms): 102 to 208 s each on 16 vCPUs (AMD EPYC, Intel Xeon).", "levels of the glass in our DFT code, once with HSE06 and twice with dielectric-dependent PBE0, 6 runs (121 atoms): 276 to 430 s each on 16 vCPUs (AMD EPYC, Intel Xeon).", "melt and quench of the film with PET-MAD, 16 runs (144 atoms): 839 to 2,381 s each on 4 vCPUs (AMD EPYC, Intel Xeon).", "relaxation of the sheet on the film with PET-MAD and D3, 16 runs (180 atoms): 289 to 838 s each on 4 vCPUs (AMD EPYC, Intel Xeon).", "r²SCAN+rVV10 relaxation of the stack in our DFT code, 16 runs (180 atoms): 81 to 252 s each on 16 vCPUs (AMD EPYC, Intel Xeon)."]}